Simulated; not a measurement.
{"formula": "RbMgAsI6", "space_group": "P312", "property": "band gap", "method": {"name": "HSE06, without phonons or spin–orbit coupling, but for the values that name the coupling", "program": "dft", "known_error": "In our tests on 150 semiconductors to which it gave 1 to 4 eV, HSE06 missed the measured gap by 0.3 eV on average, and was up to about 1 eV too narrow in ionic ones."}, "notes": ["HSE06's band edges were sought on its k-mesh, at points where the ground state's bands lie at or near their edges, and where its own levels pointed to a narrower gap. So a place that symmetry doesn't fix is usually taken from those bands, and is only rough.", "The change that spin–orbit coupling makes to the gap is from HSE06 made self-consistent with it.", "In our tests on 16 gaps under 4 eV, HSE06 with the coupling was 0.2 eV narrower than measured on average, and it can be 1 eV narrower in an ionic crystal.", "Coordinates of k are in the reciprocal axes of the conventional cell."], "structure": {"cell": {"a": 7.432, "c": 7.933}, "sites": [["Rb", "1a", 0, 0, 0], ["Mg", "1d", "1/3", "2/3", 0.5], ["As", "1f", "2/3", "1/3", 0.5], ["I", "6l", 0.3695, 0.003, 0.7104]], "relaxed_in": "r²SCAN+rVV10", "starting_structure": "a calculated one from the Alexandria database"}, "values": {"band_gap_eV": 3.22, "gap_type": "indirect", "valence_top_at": "near k = (0.19, 0.19, 0.39)", "conduction_bottom_at": "near k = (0.32, 0.32, 0.22)", "least_direct_gap_eV": 3.25, "least_direct_gap_at": "near k = (0.26, 0.26, 0.29)", "band_gap_with_spin_orbit_eV": 2.92, "gap_type_with_spin_orbit": "indirect, but nearly direct", "least_direct_gap_with_spin_orbit_eV": 2.94}, "ground_state": {"method": "r²SCAN+rVV10", "program": "dft", "energy_above_hull_meV_per_atom": 56, "band_gap_eV": 2.72, "band_gap_with_spin_orbit_eV": 2.45, "magnetic_order": "none"}, "notes_on_the_results": {"notes": ["At their nearest, the two edges' k-points lie 0.27 Å⁻¹ apart."]}, "run_times": {"this_property": ["HSE06 single point with band energies, 2 runs (9 atoms): 59 s (12 k-points, bands at 5 k-points) and 71 s (3×3×3 k-mesh, bands at 7 k-points) on 16 vCPUs (Intel Xeon).", "HSE06+SOC single point with band energies (9 atoms, 12 k-points, bands at 5 k-points): 8.2 min on 16 vCPUs (Intel Xeon).", "Together these used 2.8 vCPU-hours."]}}